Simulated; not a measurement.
{"formula": "V3Sb4", "space_group": "C2/m", "property": "altermagnetism and spin splitting", "method": {"name": "r²SCAN", "program": "dft", "known_error": "Its classing of a given order agreed with a second analysis for all 137 antiferromagnets in our tests, so it is as sure as the calculated order and structure."}, "notes": ["In the calculated order, spins are opposed in all of the V2–V2 pairs at 2.67 Å and in all of the V1–V2 pairs at 2.91 Å. An element's sites are numbered as they come in the structure. The real crystal's pattern can be another.", "The values leave out spin–orbit coupling.", "The remaining notes are on the crystal's structure and ground state.", "r²SCAN can give a metal moments that are too large, or that the real one lacks, and can choose the wrong order.", "r²SCAN's large moments on V made several metals' volumes over 5% too large in our tests."], "structure": {"cell": {"a": 12.82, "b": 4.362, "c": 5.543, "beta": 105.99}, "sites": [["V", "2a", 0, 0, 0], ["V", "4i", 0.2121, 0, 0.3652], ["Sb", "4i", 0.1784, 0, 0.8343], ["Sb", "4i", 0.4358, 0, 0.6782]], "relaxed_in": "r²SCAN", "starting_structure": "a calculated one from the Alexandria database"}, "values": {"is_altermagnet": false, "largest_spin_moment_within_a_sphere_μB": 2.08}, "ground_state": {"method": "r²SCAN", "program": "dft", "energy_above_hull_meV_per_atom": 0, "magnetic_order": "antiferromagnetic"}, "notes_on_the_results": {"notes": ["It isn't an altermagnet, since a translation takes one spin's atoms to the other's, which makes the two spins' bands the same at every k-point. None of the orders that were searched is one."]}}